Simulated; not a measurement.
{"material": "amorphous SiO₂/largely crystalline HfO₂ with an oxide layer of 75% Rb and 25% Y", "family": "dipole layers between amorphous silica and largely crystalline hafnia", "design": {"dopant": "Rb", "codopant": "Y", "share": 25}, "added_cations_1e14_per_cm2": {"Rb": 5.44, "Y": 1.81}, "method": "Learned potentials made this structure. NEP89 quenched the two films, and PET-MAD relaxed them, and then, with every mass set to 25 u, melted the middle of the stack at 5000 K, held it at 3200 K for 4.5 ps, cooled it to 1400 K in 9 ps and then to 100 K, and relaxed it. r²SCAN at 500 eV (PAW, Γ point, dipole correction) then relaxed it for up to 12 steps, towards 0.12 eV/Å. Atoms tagged 0 stayed where the potentials put them, and those tagged 2 moved as one body. The undoped stacks' and crystalline oxides' values were calculated beforehand in the DFT code, with the same PAW files. A threshold shift is the vacuum step of a blank, which is the same stack with a layer of HfO₂, less this stack's.", "check_against_measurements": "This method missed its check: for six elements, differences between mean shifts were 0.32 V off, where 0.25 was allowed and predicting no change gives 0.44. That supports a large change's direction, and not its size. The other quantities are unchecked. No measured shift was compared for Rb. Measured with Y alone, in other stacks: −0.14 V for 0.1 nm of its oxide, and −0.22 V for 0.7 nm (Zheng et al., IEEE Transactions on Electron Devices, 2022).", "limits": "There is no silicon channel, gate metal or fixed charge, and the layer was put at the interface by hand. The potentials have no explicit long-range electrostatics. PET-MAD's energies favour large dipoles more than r²SCAN's do, so it probably exaggerates differences between layers. The slab's free faces can set its gap. The melt's height is fixed by an assumed volume for each oxide, which the added thickness mostly repeats.", "note": "This is one small glass. Its step scatters from glass to glass by 0.6 to 1.2 V, depending on the layer, so only the mean of many is a prediction. A state's shares are as the DFT code divides it among the atoms, and another division would give other shares.", "zero_of_the_shifts": "The blank only adds HfO₂ to HfO₂, which should shift nothing, yet its vacuum step lies 0.26 ± 0.05 V from that of the stack with no layer, for an unknown cause. So the zero of these shifts is unsure by about that much, and those from the blank were mostly more negative than the measured ones.", "threshold_shift_of_all_cells_V": {"mean": -1.668, "standard_error": 0.107, "cells": 122, "mean_from_the_stack_with_no_layer": -1.406}, "r2SCAN": {"vacuum_step_hafnia_less_silica_eV": -0.506, "slab_gap_eV": 3.742, "highest_filled_state_shares": {"O": 0.93, "Si": 0.04, "Hf": 0.0, "Rb": 0.01, "Y": 0.01}, "lowest_empty_state_shares": {"O": 0.54, "Si": 0.06, "Hf": 0.18, "Rb": 0.19, "Y": 0.04}, "threshold_shift_V": -0.917, "largest_force_left_eV_per_angstrom": 0.089, "dopants": {"Rb": {"effective_coordination_number": 4.68, "oxygen_bond_angstrom": 2.924, "share_of_its_oxygens_on_Si": 0.57, "share_of_its_oxygens_on_Hf": 0.57}, "Y": {"effective_coordination_number": 4.61, "oxygen_bond_angstrom": 2.19, "share_of_its_oxygens_on_Si": 0.3, "share_of_its_oxygens_on_Hf": 0.7}}, "Si_O_Si_bridges": 44, "oxygens_on_one_Si": 8, "O_O_bonds": 0}, "structure_from_the_learned_potentials": {"cell_angstrom": [10.5, 10.5, 30.0], "elements": "O O Si O O O O O O Si Si O Si Si Si O O O Si O O O Si O O O Si Si O O Si O O O Si O Si O O Si O O O O O Si O Si O Si Si O O Si Si Si O O O O O Si O O O O Si Si O O O O Hf Hf O Hf O O Hf O Hf O O Hf Hf O Hf O Hf O O O O O O Hf O O O O O Hf O Hf O O Hf Hf O O Hf O O O O O O O O O Hf O O O O Hf O O Hf Hf Hf O O Hf O Hf Hf O O O O O Hf O O O Rb Y Rb Rb O Rb O O Y Rb Rb O", "tags": "10000100011111010100010000011110100100011101110110011100100100010010101011121212111122212122221111112211112121212221212212112212111122222222112211111111111111", "positions_angstrom": [[5.266, 4.475, 10.43], [2.27, 1.735, 8.645], [4.449, 5.534, 6.447], [8.019, 7.15, 5.455], [8.524, 3.012, 6.679], [0.864, 6.37, 11.224], [5.318, 6.712, 5.706], [0.569, 9.319, 8.895], [6.514, 10.289, 7.945], [2.862, 0.767, 9.851], [4.785, 5.853, 16.468], [5.932, 9.093, 10.024], [4.206, 7.037, 13.566], [4.759, 0.916, 12.172], [6.81, 8.898, 8.762], [9.844, 6.151, 13.472], [5.598, 1.404, 6.082], [8.373, 8.966, 9.44], [6.651, 0.181, 6.347], [6.735, 7.722, 7.652], [9.37, 0.597, 8.098], [1.68, 0.418, 10.955], [8.494, 4.187, 7.792], [1.124, 5.967, 8.57], [9.398, 8.479, 7.146], [2.342, 7.92, 7.424], [1.857, 1.486, 7.057], [10.166, 3.531, 10.344], [4.068, 1.393, 10.693], [5.445, 7.044, 10.925], [9.915, 6.068, 11.925], [7.057, 4.287, 8.492], [10.035, 1.006, 16.76], [2.818, 5.676, 6.353], [5.484, 4.293, 8.837], [4.154, 5.637, 12.643], [4.62, 2.615, 6.58], [8.17, 0.663, 5.91], [8.886, 5.684, 7.376], [5.729, 8.565, 11.643], [6.222, 6.418, 17.102], [9.744, 9.919, 11.265], [1.88, 10.378, 6.825], [7.332, 9.031, 12.026], [1.231, 3.982, 10.273], [1.61, 5.555, 10.063], [4.791, 5.529, 8.042], [4.489, 5.782, 11.057], [0.42, 0.623, 13.184], [1.972, 9.331, 8.058], [1.638, 6.504, 7.104], [9.384, 4.612, 11.283], [2.85, 7.86, 13.467], [8.643, 8.776, 11.191], [9.27, 1.555, 6.775], [6.573, 7.714, 6.033], [4.62, 9.746, 11.996], [0.367, 1.914, 6.498], [4.869, 4.063, 5.847], [10.049, 2.046, 10.988], [4.868, 2.918, 8.181], [9.285, 6.987, 6.493], [3.149, 9.836, 9.05], [9.005, 7.239, 11.193], [9.59, 3.572, 8.82], [6.321, 9.27, 5.56], [0.214, 0.7, 11.618], [9.541, 9.507, 8.402], [3.692, 1.098, 13.405], [3.066, 2.214, 6.26], [3.155, 5.9, 10.178], [0.346, 6.641, 6.102], [4.683, 3.984, 20.54], [8.363, 4.154, 20.36], [10.072, 0.412, 20.861], [3.065, 0.572, 23.008], [6.68, 0.127, 20.793], [8.315, 9.664, 22.529], [6.748, 1.406, 18.851], [6.564, 7.259, 24.543], [10.098, 1.825, 18.691], [1.226, 5.944, 19.008], [10.266, 8.395, 20.33], [7.104, 4.041, 17.005], [10.064, 5.82, 23.019], [3.061, 4.446, 24.493], [8.318, 3.155, 24.116], [2.557, 8.509, 19.56], [4.816, 8.407, 24.114], [7.934, 7.97, 19.409], [1.316, 6.936, 22.727], [4.813, 1.69, 22.723], [4.815, 6.938, 22.725], [3.063, 9.696, 24.476], [10.048, 3.026, 20.544], [8.486, 9.636, 20.425], [4.905, 5.138, 18.98], [0.904, 3.259, 18.421], [6.513, 2.129, 17.005], [8.433, 0.285, 18.797], [10.063, 7.258, 24.542], [3.065, 5.819, 23.02], [2.948, 0.359, 20.953], [1.244, 4.182, 20.208], [6.401, 2.928, 20.212], [9.888, 5.582, 20.787], [6.564, 5.822, 23.016], [3.204, 6.666, 19.174], [10.069, 2.005, 24.536], [5.109, 0.386, 18.508], [8.315, 8.41, 24.114], [4.983, 7.727, 19.542], [8.32, 4.414, 22.536], [1.319, 1.69, 22.717], [1.31, 9.661, 22.529], [8.288, 5.453, 18.651], [6.567, 9.702, 24.486], [8.093, 4.22, 15.485], [4.82, 9.662, 22.53], [10.07, 4.448, 24.494], [1.328, 9.802, 20.438], [3.065, 2.002, 24.543], [3.096, 5.591, 20.898], [1.976, 9.857, 15.652], [4.81, 4.412, 22.537], [4.814, 3.155, 24.118], [10.276, 8.047, 17.392], [6.565, 4.448, 24.488], [0.575, 9.873, 16.96], [6.507, 6.571, 19.144], [9.89, 6.915, 19.06], [2.992, 3.124, 20.157], [8.313, 6.939, 22.725], [10.067, 0.57, 23.01], [6.565, 2.008, 24.539], [1.315, 8.405, 24.114], [6.565, 0.573, 23.011], [3.067, 7.256, 24.545], [10.064, 9.7, 24.484], [8.316, 1.69, 22.723], [8.361, 2.958, 18.573], [6.691, 5.523, 20.892], [1.318, 3.154, 24.115], [1.315, 4.41, 22.534], [6.178, 1.498, 12.497], [5.152, 4.308, 16.257], [8.63, 1.674, 14.406], [2.328, 9.998, 13.5], [1.228, 6.184, 15.393], [3.285, 2.418, 17.245], [3.421, 6.29, 17.229], [6.632, 4.064, 13.024], [5.561, 7.858, 13.208], [4.552, 6.567, 15.053], [4.63, 9.74, 20.214], [7.863, 7.136, 14.898], [5.205, 10.333, 15.714], [1.11, 0.267, 18.66]]}, "structure_after_r2SCAN": {"cell_angstrom": [10.5, 10.5, 30.0], "elements": "O O Si O O O O O O Si Si O Si Si Si O O O Si O O O Si O O O Si Si O O Si O O O Si O Si O O Si O O O O O Si O Si O Si Si O O Si Si Si O O O O O Si O O O O Si Si O O O O Hf Hf O Hf O O Hf O Hf O O Hf Hf O Hf O Hf O O O O O O Hf O O O O O Hf O Hf O O Hf Hf O O Hf O O O O O O O O O Hf O O O O Hf O O Hf Hf Hf O O Hf O Hf Hf O O O O O Hf O O O Rb Y Rb Rb O Rb O O Y Rb Rb O", "tags": "10000100011111010100010000011110100100011101110110011100100100010010101011121212111122212122221111112211112121212221212212112212111122222222112211111111111111", "positions_angstrom": [[5.241, 4.407, 10.429], [2.27, 1.735, 8.645], [4.449, 5.534, 6.447], [8.019, 7.15, 5.455], [8.524, 3.012, 6.679], [0.87, 6.374, 11.232], [5.318, 6.712, 5.706], [0.569, 9.319, 8.895], [6.514, 10.289, 7.945], [2.821, 0.749, 9.862], [4.724, 5.434, 16.504], [5.924, 8.99, 10.027], [4.266, 6.84, 13.689], [4.61, 0.689, 12.251], [6.81, 8.898, 8.762], [9.81, 6.236, 13.446], [5.598, 1.404, 6.082], [8.361, 8.989, 9.43], [6.651, 0.181, 6.347], [6.735, 7.722, 7.652], [9.37, 0.597, 8.098], [1.588, 0.414, 10.885], [8.494, 4.187, 7.792], [1.124, 5.967, 8.57], [9.398, 8.479, 7.146], [2.342, 7.92, 7.424], [1.857, 1.486, 7.057], [10.152, 3.539, 10.355], [4.008, 1.302, 10.785], [5.484, 6.934, 10.957], [9.896, 6.098, 11.9], [7.057, 4.287, 8.492], [9.78, 0.547, 16.907], [2.818, 5.676, 6.353], [5.484, 4.293, 8.837], [4.115, 5.542, 12.637], [4.62, 2.615, 6.58], [8.17, 0.663, 5.91], [8.886, 5.684, 7.376], [5.712, 8.442, 11.67], [6.144, 5.91, 17.228], [9.669, 9.952, 11.259], [1.88, 10.378, 6.825], [7.293, 8.954, 12.04], [1.22, 3.983, 10.281], [1.608, 5.551, 10.066], [4.791, 5.529, 8.042], [4.48, 5.711, 11.069], [0.394, 0.553, 13.189], [1.972, 9.331, 8.058], [1.638, 6.504, 7.104], [9.379, 4.642, 11.274], [2.904, 7.645, 13.807], [8.606, 8.78, 11.185], [9.27, 1.555, 6.775], [6.573, 7.714, 6.033], [4.513, 9.541, 11.962], [0.367, 1.914, 6.498], [4.869, 4.063, 5.847], [10.018, 2.073, 11.036], [4.868, 2.918, 8.181], [9.285, 6.987, 6.493], [3.149, 9.836, 9.05], [9.027, 7.257, 11.108], [9.59, 3.572, 8.82], [6.321, 9.27, 5.56], [0.179, 0.701, 11.63], [9.541, 9.507, 8.402], [3.504, 0.805, 13.455], [3.066, 2.214, 6.26], [3.157, 5.882, 10.18], [0.346, 6.641, 6.102], [4.474, 3.547, 20.627], [8.171, 3.68, 20.472], [9.876, -0.054, 20.928], [2.854, 0.083, 23.101], [6.478, -0.334, 20.883], [8.103, 9.175, 22.622], [6.56, 0.951, 18.907], [6.352, 6.77, 24.635], [9.905, 1.328, 18.906], [1.041, 5.468, 19.042], [10.069, 7.919, 20.411], [6.986, 3.64, 17.132], [9.853, 5.33, 23.112], [2.849, 3.956, 24.586], [8.107, 2.666, 24.208], [2.362, 8.031, 19.617], [4.605, 7.918, 24.206], [7.738, 7.479, 19.547], [1.105, 6.447, 22.82], [4.602, 1.201, 22.815], [4.604, 6.449, 22.817], [2.851, 9.207, 24.569], [9.854, 2.564, 20.694], [8.276, 9.156, 20.521], [4.66, 4.709, 19.055], [0.718, 2.748, 18.576], [6.431, 1.706, 17.063], [8.224, -0.206, 18.897], [9.852, 6.769, 24.635], [2.854, 5.33, 23.112], [2.744, -0.13, 21.044], [1.053, 3.734, 20.314], [6.171, 2.477, 20.254], [9.704, 5.114, 20.877], [6.352, 5.333, 23.109], [3.016, 6.198, 19.186], [9.857, 1.516, 24.628], [4.929, -0.06, 18.549], [8.104, 7.92, 24.207], [4.785, 7.272, 19.627], [8.108, 3.925, 22.629], [1.108, 1.2, 22.81], [1.099, 9.172, 22.622], [8.1, 4.97, 18.767], [6.356, 9.212, 24.578], [7.982, 3.896, 15.621], [4.609, 9.173, 22.623], [9.858, 3.959, 24.586], [1.14, 9.298, 20.527], [2.853, 1.513, 24.635], [2.88, 5.151, 20.962], [1.666, 9.554, 15.722], [4.599, 3.923, 22.629], [4.603, 2.666, 24.21], [10.039, 7.577, 17.471], [6.354, 3.959, 24.58], [0.315, 9.436, 17.076], [6.302, 6.107, 19.268], [9.695, 6.444, 19.145], [2.797, 2.659, 20.294], [8.102, 6.449, 22.818], [9.855, 0.081, 23.102], [6.353, 1.519, 24.631], [1.104, 7.916, 24.206], [6.353, 0.084, 23.103], [2.856, 6.767, 24.638], [9.853, 9.21, 24.577], [8.105, 1.2, 22.815], [8.198, 2.486, 18.712], [6.467, 5.036, 20.987], [1.106, 2.665, 24.208], [1.104, 3.921, 22.627], [6.017, 1.227, 12.696], [5.004, 3.862, 16.356], [8.605, 1.42, 14.547], [2.144, 9.72, 13.642], [1.134, 5.853, 15.409], [3.054, 1.872, 17.386], [3.357, 5.973, 17.19], [6.358, 3.791, 13.24], [5.555, 7.737, 13.262], [4.788, 6.132, 15.042], [4.438, 9.294, 20.277], [7.8, 6.814, 15.082], [5.283, 10.232, 15.504], [0.916, -0.217, 18.76]]}, "run_times": ["melt and quench of 2 cells with the learned potential PET-MAD, 64 runs (158 atoms): 3,027 to 5,849 s each on 4 vCPUs (AMD EPYC).", "r²SCAN relaxation, 123 runs (158 atoms): 144 to 1,060 s each on 16 vCPUs (AMD EPYC, Intel Xeon).", "HSE06 single point, 4 runs (158 atoms): 428 to 952 s each on 16 vCPUs (AMD EPYC, Intel Xeon)."]}